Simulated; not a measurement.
{"formula": "K2Sr2USe6", "space_group": "C2/m", "property": "Bader charges", "method": {"name": "r²SCAN+rVV10, with Bader's analysis of the density", "program": "our DFT code", "known_error": "In our tests on over 100 crystals, our DFT code's and VASP's mean charges of an element differed by 0.01 e in the median, and by about 0.3 e at most, in perchlorates, where our DFT code's match a calculation with all the electrons."}, "notes": ["A Bader charge is not an oxidation state: in a salt it's usually smaller, and in an alloy it also counts how the atoms share the space.", "Our own script averages the atoms' charges, and gives any maximum of the density on a bond between two like atoms of a non-metal or metalloid to those atoms.", "The values leave out spin–orbit coupling.", "The remaining notes are on the crystal's structure and ground state.", "With spin–orbit coupling a gap in r²SCAN+rVV10 is usually too narrow, so it needn't be nearer the real one than the gap without."], "caution": "The crystal's structure or ground state is in some doubt; see the notes after the results.", "structure": {"cell": {"a": 7.593, "b": 12.774, "c": 7.952, "beta": 109.17}, "sites": [["K", "4g", 0, 0.1773, 0], ["Sr", "4h", 0, 0.3355, 0.5], ["U", "2c", 0, 0, 0.5], ["Se", "4i", 0.2176, 0, 0.2913], ["Se", "8j", 0.2206, 0.1486, 0.7096]], "relaxed_in": "r²SCAN+rVV10", "starting_structure": "a calculated one from the Alexandria database"}, "values": {"mean_charges_e": {"K": 0.81, "Sr": 1.5, "U": 2.03, "Se": -1.11}, "mean_basin_volumes_Å3": {"K": 22.5, "Sr": 19.6, "U": 18.8, "Se": 41.8}}, "ground_state": {"method": "r²SCAN+rVV10", "program": "our DFT code", "energy_above_hull_meV_per_atom": 83, "magnetic_order": "none"}, "notes_on_the_results": {"notes": ["The basins leave out 3% of the cell, where the density is under 0.001 electrons per bohr³.", "The remaining notes are on the crystal's structure and ground state.", "At its size, the gap in r²SCAN+rVV10 is typically 20 to 40% too narrow, by our tests, and can be under half the real one."]}, "run_times": {"this_property": ["Our DFT code, r²SCAN+rVV10 single point with Bader charges (11 atoms, 5×5×5 k-mesh): 10 s on 16 vCPUs (AMD EPYC)."]}}